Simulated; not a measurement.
{"formula": "Cs2AcPu2O7", "space_group": "I4/mmm", "property": "magnetic ground state among collinear orders", "method": {"name": "r²SCAN+U (U = 1 eV on Pu)", "program": "dft", "known_error": "Our tests don't give its error for the magnetic order of a compound of Np or Pu, and it can choose the wrong order, or give one to a crystal that really has none."}, "notes": ["The moments are spins alone, and a site's is that within a sphere whose radius is about 0.4 of its atom's shortest bond.", "A label such as O1 counts that element's sites, in the structure's order.", "The values with spin–orbit coupling rest on a further run, with no atom moved and the spins started along c. All the others leave it out. A small change in an actinide's spin doesn't show that the coupling matters little.", "The moments on plutonium are the spins alone, without the orbital moment, which opposes the spin and is usually as large or larger. The real moments on plutonium, and their order, may be quite different, or they may vanish."], "caution": "Some of these results are doubtful; see the notes after them.", "values": {"magnetic_order": "ferromagnetic", "kind_of_order_is_decided_in_this_method": false, "net_moment_μB_per_formula_unit": 7.0, "magnetisation_T": 0.36, "site_moments_μB": {"Pu": 3.08, "O1": -0.17, "O2": -0.12, "O3": -0.03}, "with_spin_orbit": {"sizes_of_spin_moments_μB": {"Pu": 2.91, "O": {"from": 0.01, "to": 0.15}}, "net_spin_moment_μB_per_formula_unit": 6.71}, "without_it_on_the_same_k_points": {"sizes_of_spin_moments_μB": {"Pu": 3.08, "O": {"from": 0.02, "to": 0.17}}, "net_spin_moment_μB_per_formula_unit": 7.0}, "list_of_orders": [{"order": "parallel spins", "energy_meV_per_magnetic_atom": 0}, {"order": "spins opposed in none of the Pu–Pu pairs at 4.31 Å, none at 4.39 Å, none at 4.40 Å and all at 8.13 Å", "energy_meV_per_magnetic_atom": 0.0}, {"order": "spins opposed in none of the Pu–Pu pairs at 4.31 Å, all at 4.39 Å, none at 4.40 Å and all at 8.13 Å", "energy_meV_per_magnetic_atom": 4.1}, {"order": "spins opposed in none of the Pu–Pu pairs at 4.31 Å, all at 4.39 Å, none at 4.40 Å and none at 8.13 Å", "energy_meV_per_magnetic_atom": 4.1}, {"order": "spins opposed in all of the Pu–Pu pairs at 4.31 Å, all at 4.39 Å, all at 4.40 Å and half at 8.13 Å", "energy_meV_per_magnetic_atom": 121}]}, "structure": {"cell": {"a": 4.396, "c": 23.642}, "sites": [["Cs", "4e", 0, 0, 0.1933], ["Ac", "2a", 0, 0, 0], ["Pu", "4e", 0, 0, 0.4089], ["O", "2b", 0, 0, 0.5], ["O", "4e", 0, 0, 0.3236], ["O", "8g", 0, 0.5, 0.0732]], "relaxed_in": "r²SCAN+U (U = 1 eV on Pu)", "starting_structure": "a calculated one from the Alexandria database"}, "ground_state": {"method": "r²SCAN+U", "program": "dft", "energy_above_hull_meV_per_atom": 39}, "notes_on_the_results": {"notes": ["By their coarse meshes of k-points, the list's energies can be several meV off.", "The magnetic order is undecided, since the lowest states are too close to rank with confidence. One of them has opposed spins and no net moment, and the values are for another. The pairs that O bridges at over 140° are Pu–O–Pu at 4.31 Å (180°) and 4.40 Å (158°).", "This is the lowest state found from 12 collinear starts. The list's distances and energies, per Pu, are from rougher runs with fewer k-points, on the structure relaxed from parallel spins. With the full k-points, and relaxed only where that promised a gain, the best other state lies 0.1 meV per Pu higher. The list leaves out further states, from +9.0 up. In the list, the state at +121 is a metal.", "An order of the f orbitals strains the crystal by up to 0.2% and shifts atoms by up to 0.05 Å, which is averaged out in the structure that is given.", "The electrons with a U may settle in several states, and this is the lowest that a search found in this cell. The orbitals with a U have less symmetry than the starting structure, and the atoms were free to follow. A run that starts from free atoms' orbitals, with high parallel spins, ends instead in a metal. That lies 28 meV per atom above the lowest state that a search of the orbitals finds, with both on a starting guess that a learned potential had relaxed and DFT hadn't."]}}